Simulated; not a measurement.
{"formula": "Ba2CdTe2F2", "space_group": "P-4m2", "property": "Bader charges", "method": {"name": "r²SCAN+rVV10, with Bader's analysis of the density", "program": "our DFT code", "known_error": "In our tests on over 100 crystals, our DFT code's and VASP's mean charges of an element differed by 0.01 e in the median, and by about 0.3 e at most, in perchlorates, where our DFT code's match a calculation with all the electrons."}, "notes": ["A Bader charge is not an oxidation state: in a salt it's usually smaller, and in an alloy it also counts how the atoms share the space.", "Our own script averages the atoms' charges, and gives any maximum of the density on a bond between two like atoms of a non-metal or metalloid to those atoms.", "The values leave out spin–orbit coupling.", "The remaining notes are on the crystal's structure and ground state.", "The gap in r²SCAN+rVV10 is typically 20 to 30% too narrow, by our tests.", "With spin–orbit coupling a gap in r²SCAN+rVV10 is usually too narrow, so it needn't be nearer the real one than the gap without."], "structure": {"cell": {"a": 4.494, "c": 9.688}, "sites": [["Ba", "2g", 0, 0.5, 0.3542], ["Cd", "1a", 0, 0, 0], ["Te", "2g", 0, 0.5, 0.82], ["F", "1c", 0.5, 0.5, 0.5], ["F", "1d", 0, 0, 0.5]], "relaxed_in": "r²SCAN+rVV10", "starting_structure": "a calculated one from the Open Quantum Materials Database"}, "values": {"mean_charges_e": {"Ba": 1.57, "Cd": 0.56, "Te": -0.99, "F": -0.86}, "mean_basin_volumes_Å3": {"Ba": 25.5, "Cd": 23.6, "Te": 45.5, "F": 15.0}}, "ground_state": {"method": "r²SCAN+rVV10", "program": "our DFT code", "energy_above_hull_meV_per_atom": 0, "magnetic_order": "none"}, "run_times": {"this_property": ["Our DFT code, r²SCAN+rVV10 single point with Bader charges (7 atoms, 196 k-points): 22 s on 4 vCPUs (Intel Xeon)."]}}